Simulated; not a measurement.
{"formula": "ZrSiSe", "space_group": "P4/nmm", "property": "dilute substitutional solute", "of": {"solute": "N", "on_the_site_of": "Se"}, "method": {"name": "r²SCAN supercell, relaxed in a fixed cell and corrected for its strain", "program": "dft", "known_error": "In pure non-magnetic metals, plain r²SCAN missed 22 measured heats of solution by 0.13 eV on average and up to 0.5, 32 changes of volume by 0.6 Å³ and up to 3.8, with transition metals' the worst, and 18 bindings with a vacancy by 0.07 eV and up to 0.2, and all three heats at saturation were 0.3 to 0.7 eV too high; no compound was checked."}, "notes": ["One atom of N took the place of one of Se in a supercell of 48 atoms that repeats every 10.2 Å, and the atoms were relaxed in the fixed cell."], "structure": {"origin_choice": 2, "cell": {"a": 3.604, "c": 8.681}, "sites": [["Zr", "2c", 0.25, 0.25, 0.2485], ["Si", "2a", 0.75, 0.25, 0], ["Se", "2c", 0.25, 0.25, 0.6301]], "relaxed_in": "r²SCAN", "starting_structure": "a measured one from the Crystallography Open Database"}, "values": {"replaces": "Se", "heat_of_solution_from_its_element_eV": 0.21, "chemical_potential_of_the_replaced_atom_for_that_heat_from_its_element_eV": -1.65, "heat_of_solution_at_saturation_eV": 2.33, "change_of_volume_Å3_per_solute_atom": -11.9}, "ground_state": {"method": "r²SCAN", "program": "dft", "energy_above_hull_meV_per_atom": 0, "magnetic_order": "none"}, "notes_on_the_results": {"notes": ["Its heat of solution on Se is 0.21 eV, counted from N₂ molecules. That is for the growth of the host that favours the solute most, with a chemical potential, counted from the element at 0 K, of −1.65 eV for Se, in equilibrium with solid ZrSi from the Materials Project. At saturation the heat on Se is 2.33 eV, with chemical potentials, counted from the elements at 0 K, of −2.12 eV for N and −1.65 eV for Se, in equilibrium with solid Si₃N₄ from the Materials Project, solid ZrN from our own calculations and solid ZrSi from the Materials Project. That heat depends on how stable solid ZrN really is, for which only a predicted structure was used. The higher the heat at saturation, the less dissolves there. The other elements' sites weren't calculated, and may be cheaper.", "Relaxing moves the nearest atoms: 4 Zr by 0.24 Å inwards. The N ends 0.62 Å off the site, and as nearest neighbours has 4 Zr at 2.34 Å. By the cell's stress and the host's bulk modulus, each atom of N would shrink the crystal by 11.9 Å³, or 63% of a mean atom's volume. For the fixed cell's strain, 0.04 eV has been taken off its energy there. For a large misfit, larger cells changed the heats by up to 0.2 eV in our three tests, and may change them by more. This state has no moments, and no run started with one on the solute.", "No site between the atoms was calculated. The cell was relaxed again after the N had been pushed 0.3 Å off its place, so that no symmetry could hold it. That gained no more than 0.02 eV. A lower form may still have been missed. Zero-point motion and the entropy of vibrations are left out."]}, "run_times": {"this_property": ["Choice of a supercell: 3 s on 16 vCPUs (AMD EPYC).", "r²SCAN single point, 3 runs (6 atoms, 1,600 k-points): 13 to 14 s each on 4 vCPUs (AMD EPYC), summing to 40 s.", "r²SCAN single point, 2 runs (48 atoms): 22 s (16 k-points, spin-polarised) and 56 s (200 k-points) on 16 vCPUs (AMD EPYC).", "r²SCAN relaxation in a fixed cell, 3 runs (48 atoms, 16 k-points): from 21 s (4 steps) to 36 s (5 steps) on 16 vCPUs (AMD EPYC), summing to 81 s.", "Together these used 46 vCPU-minutes.", "Its runs, timed or not, include those on the perfect crystal, but not any shared ones behind its elements' energies and its competing phases."]}}